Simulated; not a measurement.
{"formula": "Cr2N", "space_group": "P2/c", "property": "plasma frequency and Fermi velocity", "method": {"name": "r²SCAN", "program": "The DFT code and BoltzTraP2 26.3.1", "known_error": "In our tests on 28 metals, its plasma frequencies missed the measured ones by 13% in the median and were mostly too high, most of all in the magnets Fe and FeSn, at 1.7 and 2.6 times the measured."}, "notes": ["BoltzTraP2 interpolated the bands from 1179 irreducible k-points. The sums over the Fermi surface are at 300 K, without spin–orbit coupling. The plasma frequency is Drude's, unscreened. All electrons are taken to have one mean free path λ, which isn't calculated. Correlations that make electrons heavier are left out.", "These are the figures of the magnetic order that is given, and can change much with that order.", "The remaining notes are on the crystal's structure and ground state.", "A non-collinear magnetic order, of which none was calculated, may be lower.", "r²SCAN can give a metal moments that are too large, or that the real one lacks, and can choose the wrong order.", "r²SCAN puts the magnetic metals Cr, Fe and Co too low in energy beside many of their compounds, so this crystal's energy above the hull may be too high."], "caution": "Some of these results are doubtful; see the notes after them.", "structure": {"cell": {"a": 4.591, "b": 2.857, "c": 4.899, "beta": 90.82}, "sites": [["Cr", "4g", 0.2554, 0.2347, 0.0804], ["N", "2e", 0, 0.7428, 0.25]], "relaxed_in": "r²SCAN", "starting_structure": "a calculated one from the Alexandria database"}, "values": {"plasma_frequency_eV": 1.07, "rms_fermi_velocity_1e5_m_per_s": 2.24, "resistivity_times_mean_free_path_1e-16_ohm_m2": 102, "lowest_plasma_frequency_eV": 0.59, "highest_plasma_frequency_eV": 1.34, "resistivity_times_mean_free_path_along_best_axis_1e-16_ohm_m2": 72.9, "resistivity_times_mean_free_path_along_worst_axis_1e-16_ohm_m2": 257}, "ground_state": {"method": "r²SCAN", "program": "dft", "energy_above_hull_meV_per_atom": 127, "magnetic_order": "antiferromagnetic"}, "notes_on_the_results": {"notes": ["The plasma frequency is 1.34 eV along b, 1.14 at 20° from the normal to the ab plane and 0.59 at 20° from a, with a root mean square of 1.07. On their own k-mesh, these sums have 0.094 states per eV and atom at the Fermi level.", "The resistivity times λ is 72.9 × 10⁻¹⁶ Ω m² along b, 85.7 at 20° from the normal to the ab plane and 257 at 20° from a, with a harmonic mean of 102.", "In this method it has few carriers, whose number rests on a slight overlap of the bands, so these figures are only rough.", "The remaining notes are on the crystal's structure and ground state.", "The crystal's relaxation began in space group R-3m with 3 atoms in the primitive cell, and didn't keep that symmetry.", "The ground state's bands, in r²SCAN, touch or overlap only slightly, and that functional can close a real gap."]}, "run_times": {"this_property": ["r²SCAN single point with band energies, 6 runs (12 atoms, 2,000 k-points, spin-polarised): from 61 s to 74 s (both of those: bands at 320 k-points) on 16 vCPUs (AMD EPYC), summing to 6.8 min.", "BoltzTraP2, band interpolation and Boltzmann transport, 3 runs (12 atoms, 10 bands): from 4 s (164 irreducible k-points) to 8 s (1,179 irreducible k-points) on 4 vCPUs (Intel Xeon), summing to 17 s.", "Together these used 1.8 vCPU-hours."]}}